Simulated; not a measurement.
{"formula": "C18H22Br4Hg2S2", "space_group": "P-1", "property": "spin–orbit splittings at the band edges", "method": {"name": "r²SCAN with spin–orbit coupling", "program": "dft", "known_error": "In our tests on 11 semiconductors with no atom heavier than tellurium, r²SCAN's split-off energies were typically 5% under the measured ones (in Carrier and Wei, arXiv:cond-mat/0403409), while its gaps are usually too narrow, and its spin splittings have had only one test against measurement (Sakano et al., arXiv:1205.3005)."}, "notes": ["The bands, and so the gap, were made self-consistent with spin–orbit coupling, with no atom moved.", "The crystal has an inversion, which with time reversal keeps every level twofold, so no band's spins are split.", "Coordinates of k are in the reciprocal axes of the conventional cell.", "The remaining notes are on the crystal's structure and ground state.", "The gap in r²SCAN+rVV10 is typically 20 to 30% too narrow, by our tests."], "structure": {"cell": {"a": 7.704, "b": 8.598, "c": 9.73, "alpha": 71.22, "beta": 73.22, "gamma": 91.5}, "sites": [["Hg", "2i", 0.2342, 0.5121, 0.0487], ["C", "2i", 0.0191, 0.833, 0.2841], ["C", "2i", 0.065, 0.1488, 0.5753], ["C", "2i", 0.0772, 0.1464, 0.8207], ["C", "2i", 0.2083, 0.7863, 0.2499], ["C", "2i", 0.2417, 0.1079, 0.5407], ["C", "2i", 0.2538, 0.1044, 0.7863], ["C", "2i", 0.3359, 0.0848, 0.6466], ["C", "2i", 0.4127, 0.5215, 0.3297], ["C", "2i", 0.4092, 0.5204, 0.4867], ["H", "2i", 0.0086, 0.8337, 0.5074], ["H", "2i", 0.0136, 0.1617, 0.93], ["H", "2i", 0.2907, 0.8437, 0.1302], ["H", "2i", 0.2802, 0.8166, 0.3214], ["H", "2i", 0.3048, 0.0952, 0.4304], ["H", "2i", 0.297, 0.4296, 0.5746], ["H", "2i", 0.3263, 0.0862, 0.8696], ["H", "2i", 0.3836, 0.6409, 0.498], ["H", "2i", 0.4348, 0.401, 0.3176], ["H", "2i", 0.4723, 0.0492, 0.6211], ["H", "2i", 0.5186, 0.6146, 0.2373], ["S", "2i", 0.1935, 0.56, 0.3001], ["Br", "2i", 0.1527, 0.6626, 0.8072], ["Br", "2i", 0.4008, 0.242, 0.0886]], "relaxed_in": "r²SCAN+rVV10", "starting_structure": "a measured one from the Crystallography Open Database"}, "values": {"r²SCAN_gap_without_the_coupling_eV": 3.17, "r²SCAN_gap_with_the_coupling_eV": 3.16, "valence_top_at": "near k = (0.08, 0.54, 0.38)", "conduction_bottom_at": "near k = (0.08, 0.25, 0.17)", "valence_spin_splitting_meV": 0, "valence_spin_splitting_coefficient_α_eV_Å": 0, "conduction_spin_splitting_meV": 0, "conduction_spin_splitting_coefficient_α_eV_Å": 0}, "ground_state": {"method": "r²SCAN+rVV10", "program": "dft", "energy_above_hull_meV_per_atom": 86, "magnetic_order": "none"}, "notes_on_the_results": {"notes": ["Without the coupling, neither edge is a threefold level that lies clear of the other bands, so no split-off energy is given."]}, "run_times": {"this_property": ["r²SCAN single point, 2 runs (48 atoms): 9 s (18 k-points) and 18 s (80 k-points) on 16 vCPUs (AMD EPYC).", "r²SCAN single point with band energies, 3 runs (48 atoms, 18 k-points): from 8 s (bands at 15 k-points) to 16 s (bands at 76 k-points) on 16 vCPUs (AMD EPYC), summing to 38 s.", "r²SCAN+SOC single point with band energies (48 atoms, 18 k-points, with a search for the band edges over many further k-points): 42 s on 16 vCPUs (AMD EPYC).", "Together these used 29 vCPU-minutes."]}}